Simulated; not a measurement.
{"formula": "Ti3NiIr2Zn2Al", "space_group": "Amm2", "property": "plasma frequency and Fermi velocity", "method": {"name": "r²SCAN", "program": "The DFT code and BoltzTraP2 26.3.1", "known_error": "In our tests on 28 metals, its plasma frequencies missed the measured ones by 13% in the median and were mostly too high, most of all in the magnets Fe and FeSn, at 1.7 and 2.6 times the measured."}, "notes": ["BoltzTraP2 interpolated the bands from 680 irreducible k-points. The sums over the Fermi surface are at 300 K, without spin–orbit coupling. The plasma frequency is Drude's, unscreened. All electrons are taken to have one mean free path λ, which isn't calculated. Correlations that make electrons heavier are left out.", "These are the figures of the magnetic order that is given, and can change much with that order."], "caution": "The crystal's structure or ground state is in some doubt; see the notes after the results.", "values": {"plasma_frequency_eV": 2.42, "rms_fermi_velocity_1e5_m_per_s": 2.29, "resistivity_times_mean_free_path_1e-16_ohm_m2": 21.0, "lowest_plasma_frequency_eV": 2.25, "highest_plasma_frequency_eV": 2.62, "resistivity_times_mean_free_path_along_best_axis_1e-16_ohm_m2": 18.8, "resistivity_times_mean_free_path_along_worst_axis_1e-16_ohm_m2": 23.3, "spin_polarisation_of_current_percent": 10}, "structure": {"cell": {"a": 2.938, "b": 12.421, "c": 7.13}, "sites": [["Ti", "2a", 0, 0, 0], ["Ti", "4d", 0, 0.1974, 0.4292], ["Ni", "2a", 0, 0, 0.618], ["Ir", "4e", 0.5, 0.1632, 0.1242], ["Zn", "4e", 0.5, 0.1363, 0.7543], ["Al", "2b", 0.5, 0, 0.3544]], "relaxed_in": "r²SCAN", "starting_structure": "a calculated one from the Open Quantum Materials Database"}, "ground_state": {"method": "r²SCAN", "program": "dft", "energy_above_hull_meV_per_atom": 30, "magnetic_order": "ferromagnetic", "kind_of_order_is_decided_in_this_method": false}, "notes_on_the_results": {"notes": ["The plasma frequency is 2.62 eV along a, 2.37 along c and 2.25 along b, with a root mean square of 2.42.", "The resistivity times λ is 18.8 × 10⁻¹⁶ Ω m² along a, 21.4 along c and 23.3 along b, with a harmonic mean of 21.0.", "The mean plasma frequency is 1.79 eV for the majority spin and 1.62 eV for the minority spin, which add in squares. In these sums the two spins have 0.31 and 0.31 states per eV and atom, with root-mean-square velocities of 2.39 and 2.17 × 10⁵ m/s. With one relaxation time, the current's spin polarisation is 10%, in favour of the majority spin.", "The remaining notes are on the crystal's structure and ground state.", "The magnetic order is undecided, since the lowest states are too close to rank with confidence. DFT often gives a metal weak moments that the real one lacks, so this one's may not be real."]}, "run_times": {"this_property": ["r²SCAN single point with band energies, 5 runs (9 atoms, 660 k-points, spin-polarised): from 28 s (bands at 112 k-points) to 51 s (bands at 680 k-points) on 16 vCPUs (AMD EPYC), summing to 3.1 min.", "BoltzTraP2, band interpolation and Boltzmann transport, 3 runs (9 atoms): from 6 s (11 bands, 112 irreducible k-points) to 8 s (12 bands, 680 irreducible k-points) on 4 vCPUs (AMD EPYC), summing to 20 s.", "Together these used 51 vCPU-minutes."]}}